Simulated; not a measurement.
{"material": "amorphous SiO₂/largely crystalline HfO₂ with an oxide layer of 75% Th and 25% Mg", "family": "dipole layers between amorphous silica and largely crystalline hafnia", "design": {"dopant": "Th", "codopant": "Mg", "share": 25}, "added_cations_1e14_per_cm2": {"Mg": 1.81, "Th": 5.44}, "method": "Learned potentials made this structure. NEP89 quenched the two films, and PET-MAD relaxed them, and then, with every mass set to 25 u, melted the middle of the stack at 5000 K, held it at 3200 K for 4.5 ps, cooled it to 1400 K in 9 ps and then to 100 K, and relaxed it. r²SCAN at 500 eV (PAW, Γ point, dipole correction) then relaxed it for up to 12 steps, towards 0.12 eV/Å. Atoms tagged 0 stayed where the potentials put them, and those tagged 2 moved as one body. The undoped stacks' and crystalline oxides' values were calculated beforehand in the DFT code, with the same PAW files. A threshold shift is the vacuum step of a blank, which is the same stack with a layer of HfO₂, less this stack's.", "check_against_measurements": "This method missed its check: for six elements, differences between mean shifts were 0.32 V off, where 0.25 was allowed and predicting no change gives 0.44. That supports a large change's direction, and not its size. The other quantities are unchecked. No measured shift was compared for Th.", "limits": "There is no silicon channel, gate metal or fixed charge, and the layer was put at the interface by hand. The potentials have no explicit long-range electrostatics. PET-MAD's energies favour large dipoles more than r²SCAN's do, so it probably exaggerates differences between layers. The slab's free faces can set its gap. The melt's height is fixed by an assumed volume for each oxide, which the added thickness mostly repeats.", "note": "This is one small glass. Its step scatters from glass to glass by 0.6 to 1.2 V, depending on the layer, so only the mean of many is a prediction. A state's shares are as the DFT code divides it among the atoms, and another division would give other shares.", "zero_of_the_shifts": "The blank only adds HfO₂ to HfO₂, which should shift nothing, yet its vacuum step lies 0.26 ± 0.05 V from that of the stack with no layer, for an unknown cause. So the zero of these shifts is unsure by about that much, and those from the blank were mostly more negative than the measured ones.", "threshold_shift_of_all_cells_V": {"mean": -0.426, "standard_error": 0.066, "cells": 126, "mean_from_the_stack_with_no_layer": -0.151}, "r2SCAN": {"vacuum_step_hafnia_less_silica_eV": -1.741, "slab_gap_eV": 4.085, "highest_filled_state_shares": {"O": 0.9, "Si": 0.01, "Hf": 0.01, "Th": 0.08, "Mg": 0.0}, "lowest_empty_state_shares": {"O": 0.41, "Si": 0.0, "Hf": 0.58, "Th": 0.01, "Mg": 0.0}, "threshold_shift_V": 0.765, "largest_force_left_eV_per_angstrom": 0.086, "dopants": {"Mg": {"effective_coordination_number": 3.93, "oxygen_bond_angstrom": 1.972, "share_of_its_oxygens_on_Si": 0.5, "share_of_its_oxygens_on_Hf": 0.38}, "Th": {"effective_coordination_number": 5.38, "oxygen_bond_angstrom": 2.309, "share_of_its_oxygens_on_Si": 0.37, "share_of_its_oxygens_on_Hf": 0.63}}, "Si_O_Si_bridges": 41, "oxygens_on_one_Si": 16, "O_O_bonds": 0}, "structure_from_the_learned_potentials": {"cell_angstrom": [10.5, 10.5, 29.0], "elements": "O O O O O O Si O Si Si Si O O O O O Si Si Si O O O O O O Si Si Si O O O Si O O O O Si O O O O Si O O O O Si Si O O Si Si O O Si O O O O O Si Si Si Si O O O Si O O O Si O O Hf O O Hf O Hf O O O Hf O Hf O O O O Hf O Hf Hf Hf Hf O O O O O O Hf O O O Hf O Hf O O O O Hf O O Hf Hf O O O Hf O O Hf O Hf O O O Hf Hf O O O Hf Hf O O O O Hf O O Th Th O Mg Th O O Th O O O O O Mg Th O O O O O O Th", "tags": "1011100110110100010100100110001000010111100100001000111100111110010101012111221222212211122121112112112221111211222212122112211221112212211122211111111111111111111111", "positions_angstrom": [[8.178, 2.687, 9.682], [5.072, 6.774, 6.316], [5.294, 6.562, 9.858], [8.748, 3.992, 11.833], [1.335, 8.232, 11.699], [7.881, 7.636, 5.978], [1.552, 8.604, 6.321], [4.119, 0.704, 10.046], [4.101, 5.51, 9.68], [4.148, 9.952, 6.154], [5.678, 0.523, 10.507], [3.015, 6.146, 10.694], [2.979, 3.093, 6.223], [5.938, 1.894, 11.382], [3.766, 5.393, 8.046], [9.77, 1.144, 8.41], [4.413, 2.364, 6.454], [6.693, 8.733, 11.877], [8.202, 1.289, 8.814], [4.578, 4.069, 10.314], [1.189, 4.68, 7.805], [5.832, 3.13, 6.146], [5.889, 4.006, 12.81], [2.469, 7.542, 7.186], [9.342, 5.638, 5.257], [1.547, 6.76, 11.042], [3.138, 10.094, 13.788], [9.357, 4.074, 5.704], [6.7, 7.83, 8.17], [0.802, 9.751, 7.184], [0.907, 6.833, 9.568], [0.252, 5.694, 8.666], [4.373, 0.968, 5.606], [9.897, 6.681, 7.665], [2.63, 5.498, 5.722], [7.567, 5.416, 9.68], [3.447, 0.871, 8.608], [8.414, 10.381, 18.453], [0.895, 10.026, 9.877], [5.486, 9.598, 11.222], [7.667, 9.889, 12.412], [7.42, 2.819, 6.426], [1.883, 1.278, 8.424], [5.552, 6.383, 14.932], [0.444, 3.66, 5.616], [4.423, 2.023, 8.043], [1.805, 4.212, 6.348], [0.62, 0.262, 8.424], [6.002, 7.688, 12.92], [3.784, 10.035, 7.746], [9.432, 7.019, 6.125], [6.34, 7.835, 6.592], [3.807, 8.562, 13.971], [9.981, 4.65, 9.593], [6.832, 6.881, 9.537], [0.842, 5.711, 12.011], [8.34, 2.939, 5.018], [7.462, 1.465, 7.36], [7.423, 7.806, 10.732], [3.79, 2.777, 12.647], [5.051, 1.425, 19.085], [8.579, 4.195, 10.236], [5.239, 7.983, 14.622], [3.541, 6.37, 6.771], [8.438, 3.956, 7.102], [7.102, 0.362, 9.618], [2.795, 9.296, 5.448], [4.965, 3.255, 11.667], [5.598, 9.187, 6.028], [2.536, 10.352, 12.29], [0.24, 7.899, 5.582], [1.166, 9.855, 11.501], [7.694, 3.029, 21.964], [0.732, 6.874, 18.605], [2.377, 6.378, 19.837], [1.898, 9.983, 14.847], [7.693, 10.03, 21.964], [3.855, 1.275, 22.461], [3.797, 0.963, 20.234], [1.19, 6.524, 23.556], [7.737, 1.277, 23.921], [10.222, 6.526, 22.162], [10.221, 3.026, 22.164], [7.457, 3.043, 19.862], [2.484, 4.775, 23.932], [1.19, 3.024, 23.556], [3.362, 8.234, 20.281], [0.826, 3.09, 18.321], [1.087, 4.803, 20.064], [7.737, 4.776, 23.919], [6.444, 3.023, 23.551], [6.136, 8.279, 19.888], [9.107, 4.775, 22.448], [2.264, 3.086, 19.802], [8.618, 3.102, 16.159], [7.194, 10.01, 19.964], [0.044, 1.274, 23.977], [1.167, 6.376, 14.956], [8.252, 8.481, 16.952], [5.298, 1.274, 23.982], [8.322, 6.03, 14.015], [7.001, 4.344, 16.445], [1.19, 10.023, 23.557], [0.043, 4.776, 23.978], [2.444, 6.528, 21.975], [0.385, 9.86, 19.145], [10.123, 4.836, 18.628], [5.51, 10.388, 18.436], [4.988, 2.529, 14.3], [10.22, 10.024, 22.165], [8.714, 6.41, 18.344], [1.256, 1.374, 20.09], [4.968, 10.024, 22.169], [6.444, 6.523, 23.55], [2.484, 1.278, 23.933], [5.297, 8.273, 23.982], [4.664, 8.277, 18.322], [9.107, 1.275, 22.449], [8.955, 0.039, 14.663], [2.442, 3.029, 21.973], [7.695, 6.528, 21.964], [7.308, 6.514, 19.795], [9.666, 4.804, 16.407], [2.485, 8.277, 23.93], [3.856, 8.274, 22.459], [8.878, 1.441, 20.369], [9.743, 8.373, 18.346], [5.297, 4.774, 23.982], [7.736, 8.276, 23.918], [8.801, 3.142, 18.332], [2.278, 10.067, 19.834], [10.112, 1.331, 18.778], [0.043, 8.273, 23.978], [4.968, 3.024, 22.169], [6.331, 4.718, 19.714], [6.444, 10.023, 23.551], [9.108, 8.274, 22.448], [3.431, 6.546, 18.1], [3.845, 2.58, 18.548], [8.706, 8.303, 20.239], [4.968, 6.523, 22.167], [3.855, 4.774, 22.46], [2.442, 10.03, 21.974], [4.557, 8.268, 16.3], [2.15, 7.898, 16.097], [10.282, 5.053, 13.743], [4.258, 0.657, 14.302], [6.524, 5.79, 13.205], [5.02, 4.479, 17.631], [0.279, 8.903, 16.67], [10.462, 0.21, 12.18], [7.65, 6.522, 16.114], [6.204, 2.406, 18.22], [8.855, 4.777, 20.305], [9.548, 2.917, 14.361], [6.1, 6.661, 17.991], [2.924, 9.401, 18.071], [0.168, 0.021, 15.542], [7.395, 10.454, 16.226], [9.681, 1.35, 16.737], [4.296, 3.531, 15.768], [6.962, 1.957, 14.949], [6.236, 1.352, 20.339], [6.554, 8.872, 15.018], [3.587, 4.773, 20.248], [8.652, 1.284, 12.866]]}, "structure_after_r2SCAN": {"cell_angstrom": [10.5, 10.5, 29.0], "elements": "O O O O O O Si O Si Si Si O O O O O Si Si Si O O O O O O Si Si Si O O O Si O O O O Si O O O O Si O O O O Si Si O O Si Si O O Si O O O O O Si Si Si Si O O O Si O O O Si O O Hf O O Hf O Hf O O O Hf O Hf O O O O Hf O Hf Hf Hf Hf O O O O O O Hf O O O Hf O Hf O O O O Hf O O Hf Hf O O O Hf O O Hf O Hf O O O Hf Hf O O O Hf Hf O O O O Hf O O Th Th O Mg Th O O Th O O O O O Mg Th O O O O O O Th", "tags": "1011100110110100010100100110001000010111100100001000111100111110010101012111221222212211122121112112112221111211222212122112211221112212211122211111111111111111111111", "positions_angstrom": [[8.157, 2.677, 9.678], [5.072, 6.774, 6.316], [5.29, 6.514, 9.855], [8.676, 4.039, 11.773], [1.274, 8.2, 11.693], [7.881, 7.636, 5.978], [1.552, 8.604, 6.321], [4.096, 0.742, 10.052], [4.082, 5.482, 9.679], [4.148, 9.952, 6.154], [5.658, 0.446, 10.449], [3.007, 6.114, 10.707], [2.979, 3.093, 6.223], [5.924, 1.799, 11.365], [3.766, 5.393, 8.046], [9.77, 1.144, 8.41], [4.413, 2.364, 6.454], [6.514, 8.637, 11.792], [8.202, 1.289, 8.814], [4.554, 4.014, 10.267], [1.189, 4.68, 7.805], [5.832, 3.13, 6.146], [5.782, 3.89, 12.765], [2.469, 7.542, 7.186], [9.342, 5.638, 5.257], [1.527, 6.72, 11.06], [2.952, 10.052, 13.72], [9.357, 4.074, 5.704], [6.7, 7.83, 8.17], [0.802, 9.751, 7.184], [0.906, 6.815, 9.576], [0.252, 5.694, 8.666], [4.373, 0.968, 5.606], [9.897, 6.681, 7.665], [2.63, 5.498, 5.722], [7.547, 5.386, 9.585], [3.447, 0.871, 8.608], [8.048, 10.238, 18.264], [0.871, 9.973, 9.831], [5.38, 9.452, 10.964], [7.365, 9.856, 12.385], [7.42, 2.819, 6.426], [1.883, 1.278, 8.424], [5.229, 6.245, 14.751], [0.444, 3.66, 5.616], [4.423, 2.023, 8.043], [1.805, 4.212, 6.348], [0.62, 0.262, 8.424], [5.734, 7.602, 12.77], [3.784, 10.035, 7.746], [9.432, 7.019, 6.125], [6.34, 7.835, 6.592], [3.558, 8.494, 13.828], [9.97, 4.628, 9.56], [6.816, 6.85, 9.509], [0.807, 5.66, 12.002], [8.34, 2.939, 5.018], [7.462, 1.465, 7.36], [7.398, 7.728, 10.745], [3.688, 2.648, 12.513], [4.672, 1.288, 18.931], [8.555, 4.203, 10.177], [4.95, 7.851, 14.486], [3.541, 6.37, 6.771], [8.438, 3.956, 7.102], [7.116, 0.339, 9.604], [2.795, 9.296, 5.448], [4.901, 3.145, 11.594], [5.598, 9.187, 6.028], [2.391, 10.386, 12.228], [0.24, 7.899, 5.582], [1.05, 9.812, 11.456], [7.281, 2.875, 21.796], [0.386, 6.734, 18.436], [2.012, 6.234, 19.657], [1.695, 9.962, 14.756], [7.28, 9.876, 21.797], [3.442, 1.121, 22.294], [3.401, 0.835, 20.076], [0.777, 6.37, 23.389], [7.324, 1.123, 23.754], [9.809, 6.372, 21.995], [9.808, 2.872, 21.997], [7.07, 2.9, 19.699], [2.071, 4.621, 23.765], [0.777, 2.87, 23.389], [2.982, 8.082, 20.128], [0.46, 2.944, 18.159], [0.717, 4.662, 19.894], [7.324, 4.623, 23.752], [6.031, 2.87, 23.383], [5.773, 8.15, 19.747], [8.694, 4.622, 22.281], [1.886, 2.936, 19.629], [8.311, 2.98, 16.019], [6.831, 9.892, 19.792], [-0.369, 1.121, 23.809], [0.838, 6.276, 14.92], [8.034, 8.33, 16.73], [4.885, 1.12, 23.814], [8.061, 5.933, 13.899], [6.649, 4.209, 16.331], [0.777, 9.87, 23.389], [-0.37, 4.622, 23.811], [2.031, 6.374, 21.807], [0.006, 9.704, 19.068], [9.753, 4.695, 18.474], [5.135, 10.248, 18.305], [4.796, 2.448, 14.218], [9.807, 9.87, 21.998], [8.368, 6.279, 18.207], [0.871, 1.235, 19.931], [4.555, 9.871, 22.002], [6.031, 6.37, 23.382], [2.072, 1.124, 23.766], [4.884, 8.12, 23.814], [4.338, 8.142, 18.174], [8.694, 1.121, 22.282], [8.742, -0.058, 14.511], [2.029, 2.875, 21.806], [7.282, 6.375, 21.796], [6.946, 6.386, 19.632], [9.317, 4.691, 16.291], [2.072, 8.123, 23.763], [3.444, 8.12, 22.292], [8.462, 1.261, 20.203], [9.435, 8.229, 18.182], [4.884, 4.621, 23.814], [7.323, 8.122, 23.751], [8.439, 2.988, 18.183], [1.907, 9.922, 19.674], [9.735, 1.179, 18.635], [-0.37, 8.12, 23.811], [4.555, 2.871, 22.002], [5.963, 4.58, 19.543], [6.031, 9.87, 23.384], [8.695, 8.121, 22.281], [3.09, 6.407, 17.932], [3.481, 2.436, 18.382], [8.328, 8.169, 20.07], [4.556, 6.37, 22.0], [3.442, 4.62, 22.293], [2.029, 9.877, 21.807], [4.264, 8.15, 16.157], [1.848, 7.831, 15.967], [10.048, 4.976, 13.629], [4.115, 0.556, 14.252], [6.286, 5.723, 13.048], [4.659, 4.347, 17.493], [0.025, 8.879, 16.571], [10.284, 0.124, 12.069], [7.329, 6.374, 15.975], [5.834, 2.26, 18.078], [8.476, 4.62, 20.149], [9.325, 2.805, 14.249], [5.766, 6.539, 17.837], [2.577, 9.258, 17.923], [-0.06, -0.021, 15.418], [7.15, 10.29, 16.027], [9.368, 1.236, 16.603], [3.942, 3.403, 15.621], [6.76, 1.856, 14.83], [5.832, 1.219, 20.205], [6.301, 8.665, 14.896], [3.208, 4.627, 20.074], [8.46, 1.225, 12.744]]}, "run_times": ["melt and quench of 2 cells with the learned potential PET-MAD, 64 runs (166 atoms): 3,061 to 6,061 s each on 4 vCPUs (AMD EPYC, Intel Xeon).", "r²SCAN relaxation, 127 runs (166 atoms): 162 to 914 s each on 16 vCPUs (AMD EPYC, Intel Xeon).", "HSE06 single point, 4 runs (166 atoms): 492 to 948 s each on 16 vCPUs (AMD EPYC, Intel Xeon)."]}